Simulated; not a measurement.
{"formula": "CaPtInGa", "space_group": "Cmc2_1", "property": "electric field gradients and quadrupole couplings", "method": {"name": "r²SCAN", "program": "dft", "known_error": "These runs use's own PAW data, which differ from the ground state's."}, "notes": ["The gradients are for atoms at rest. Vzz is the tensor's principal value of largest size. A coupling is the size of eQVzz/h, for the isotope's tabulated quadrupole moment Q (Stone, IAEA, INDC(NDS)-0833, 2021).", "Spin–orbit coupling is left out, which can move the gradients at and beside Pt and In. In our tests it moved some heavy elements' by next to nothing, and Bi's in Bi₂Se₃ by over half.", "We haven't compared a gradient at Pt with measurement, so the known error doesn't cover it."], "caution": "Some of these results are doubtful; see the notes after them.", "values": {"sites": {"Ca": {"Vzz_1e21_V_per_m2": 3.16, "asymmetry": 0.86, "isotope": "43Ca", "quadrupole_coupling_size_MHz": 3.11, "highest_NQR_line_MHz": 0.614}, "Pt": {"Vzz_1e21_V_per_m2": 11.0, "asymmetry": 0.88, "Vzz_axis": "along b (towards a neighbouring Ca)"}, "In": {"Vzz_1e21_V_per_m2": 7.32, "asymmetry": 0.2, "isotope": "115In", "quadrupole_coupling_size_MHz": 137, "highest_NQR_line_MHz": 22.7}, "Ga": {"Vzz_1e21_V_per_m2": 6.49, "asymmetry": 0.07, "isotope": "69Ga", "quadrupole_coupling_size_MHz": 26.8, "highest_NQR_line_MHz": 13.4}}}, "structure": {"cell": {"a": 4.349, "b": 10.377, "c": 7.385}, "sites": [["Ca", "4a", 0, 0.0729, 0], ["Pt", "4a", 0, 0.2118, 0.4784], ["In", "4a", 0, 0.3685, 0.1815], ["Ga", "4a", 0, 0.3429, 0.7868]], "relaxed_in": "r²SCAN", "starting_structure": "a calculated one from the Open Quantum Materials Database"}, "ground_state": {"method": "r²SCAN", "program": "dft", "energy_above_hull_meV_per_atom": 22, "magnetic_order": "none"}, "notes_on_the_results": {"notes": ["By Löwdin's projections in the DFT code, Pt's d orbitals hold 9.06 electrons, and dxy + dx²−y² − (dxz + dyz)/2 − dz² is −0.06, with z along the axis of Vzz. These counts move charge from anions to cations, so they compare only between sites with like neighbours, and to about 0.03 electron. A positive imbalance makes Vzz more positive, but uneven p orbitals, which aren't counted, often outweigh it.", "The gradient at Pt is what is left of large parts that cancel.", "At Ca, In and Ga, a coarser mesh of k-points may change the gradient by up to a quarter, or by 0.04 × 10²¹ V/m² where it is small.", "Where the asymmetry is near 1, Vzz's sign and axis say little.", "The remaining notes are on the crystal's structure and ground state.", "The crystal lies 22 meV per atom above another structure of this formula, one from OQMD in space group C2/m."]}, "run_times": {"this_property": ["r²SCAN single point with electric field gradients (8 atoms, 2,304 k-points): 2.8 min on 4 vCPUs (Intel Xeon).", "r²SCAN single point with electric field gradients on a coarser k-mesh as a check (8 atoms, 1,080 k-points): 96 s on 4 vCPUs (Intel Xeon).", "r²SCAN single point (8 atoms, 540 k-points): 49 s on 4 vCPUs (Intel Xeon).", "Together these used 21 vCPU-minutes."]}}